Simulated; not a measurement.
{"solid": "Pd2Al3", "about": "A crystal that was calculated as a possible film or rival in conductors' atomic layer deposition. It may be unstable, or no solid at these temperatures. It was relaxed from a database's structure, with no shaking. No other forms were searched, so this needn't be the lowest or the usual one.", "method": "Plane-wave PAW DFT, with no Hubbard U or spin–orbit coupling. rev-vdW-DF2 made the structures, and the other functionals are single points on those. Each energy had a search for lower electronic states, and is extrapolated to no smearing. optB88-vdW is close kin to rev-vdW-DF2, so their agreement shows little, and RPBE has no dispersion, which leaves layered and molecular crystals strained or unbound. Every functional's thermal terms come from rev-vdW-DF2's harmonic phonons (by phonopy), at a fixed volume, with no electronic, magnetic or configurational entropy. Melting, sublimation and other changes of phase are ignored.", "lab_check": "Against 26 measured enthalpies of formation of silicides and aluminides, the mean absolute error was 0.032 eV an atom (5.9% of the mean size) in rev-vdW-DF2, 0.046 (8.6%) in r²SCAN+rVV10, 0.049 (9.1%) in optB88-vdW and 0.026 (4.8%) in RPBE. In rev-vdW-DF2, 226 differences between them of over 0.1 eV an atom (0.29 on average) were 15% off, and 100% had the right sign. So rev-vdW-DF2 met our pass mark (0.07 eV an atom and 15%, with differences under 50% off and 85% right in sign). Other solids weren't checked.", "formation_in_eV_an_atom": {"from": "solid Pd and solid Al", "static_energy": {"rev-vdW-DF2": -0.774, "r²SCAN+rVV10": -0.791, "optB88-vdW": -0.788, "RPBE": -0.751}, "agreement_on_that": "The methods agree on the sign, and range over 0.04 eV an atom, or 5% of their mean.", "enthalpy_at_298_K": {"rev-vdW-DF2": -0.772, "r²SCAN+rVV10": -0.789, "optB88-vdW": -0.787, "RPBE": -0.749}, "free_energy_at_200_°C": {"rev-vdW-DF2": -0.76, "r²SCAN+rVV10": -0.778, "optB88-vdW": -0.775, "RPBE": -0.738}, "free_energy_at_300_°C": {"rev-vdW-DF2": -0.758, "r²SCAN+rVV10": -0.775, "optB88-vdW": -0.772, "RPBE": -0.735}, "free_energy_at_400_°C": {"rev-vdW-DF2": -0.755, "r²SCAN+rVV10": -0.772, "optB88-vdW": -0.77, "RPBE": -0.732}}, "in_rev-vdW-DF2": {"space_group": "P-3m1 (164)", "volume_in_Å³_an_atom": 16.08, "shortest_distances_in_Å": {"Al–Al": 2.869, "Al–Pd": 2.529, "Pd–Pd": 2.943}, "structure": {"cell": {"a_Å": 4.228, "b_Å": 4.228, "c_Å": 5.194, "alpha": 90.0, "beta": 90.0, "gamma": 120.0}, "fractional_positions": "Al 0.0000 0.0000 0.0000; Al 0.3333 0.6667 0.6451; Al 0.6667 0.3333 0.3549; Pd 0.3333 0.6667 0.1582; Pd 0.6667 0.3333 0.8418"}, "phonons": {"atoms_in_the_supercell": 40, "highest_in_cm⁻¹_with_no_LO–TO_splitting": 362, "zero_point_energy_in_eV_an_atom": 0.038, "entropy_at_298_K_in_J/K_a_mole_of_formula_units": 144.6}}, "doubts": ["All four functionals make solid Pd a weak ferromagnet, which the real metal isn't. The energies of formation count from that state."], "run_times": ["rev-vdW-DF2 relaxation of a crystal (5 atoms): 7 s on 16 vCPUs (AMD EPYC).", "rev-vdW-DF2 single point, with a search for lower electronic states (5 atoms): 12 s on 16 vCPUs (AMD EPYC).", "r²SCAN+rVV10 single point, with a search for lower electronic states (5 atoms): 16 s on 16 vCPUs (AMD EPYC).", "optB88-vdW single point, with a search for lower electronic states (5 atoms): 15 s on 16 vCPUs (Intel Xeon).", "RPBE single point, with a search for lower electronic states (5 atoms): 20 s on 16 vCPUs (Intel Xeon).", "rev-vdW-DF2 forces for phonopy's finite displacements, in the DFT code (40 atoms): 111 s on 16 vCPUs (Intel Xeon)."]}